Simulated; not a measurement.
{"material": "rutile TiO₂ with 1 La for Ti and 1 F for O in 16 formula units, in the lowest arrangement found, stress-free", "wanted": "its permittivity, soft modes and gap, as a capacitor's dielectric", "series": ["rutile TiO₂ with 1 M for Ti and 1 F for O in 16 formula units, in the lowest arrangement found, stress-free: M changes", "rutile TiO₂ with 1 La for Ti in 16 formula units, made neutral, in the lowest arrangement found, stress-free: what makes it neutral changes", "rutile TiO₂ with n times 1 La for Ti and 1 F for O, in the lowest arrangement found, stress-free: the share changes"], "method": "Plane-wave PAW DFT in VASP 6.6.1 (a patched build, r10), at 0 K and without spin, in a neutral periodic cell, Ti₁₅LaO₃₁F. It has a cutoff of 600 eV, mostly the GW potentials, a correction for Pulay stress, and 8 k-points, moved a quarter of a step off Γ. The learned potential PET-MAD relaxed all 8 distinct arrangements of the added and missing atoms. It then searched for distortions from 178 shaken starts, and PBEsol relaxed its lowest 6 minima and went on from the lowest. The arrangements had two searches, of which the second and longer favoured symmetric ones, and replaced the first only if PBEsol put it 3 meV per formula unit lower. Each functional relaxed the atoms and the lattice itself, and went on downhill wherever a vibration at Γ was unstable, alone or with a strain, whose stiffness was taken from the learned potential. So only distortions with this cell's period were tried. Force constants are by central differences: along all 141 directions in PBEsol, and along the soft and polar ones (20 in r²SCAN+rVV10 and 25 in the LDA) in the others, with PBEsol's between the rest. Optical permittivities and Born charges are by perturbation theory, which VASP doesn't have for meta-GGAs. So each permittivity that is labelled r²SCAN+rVV10 has that functional's structure and forces, but PBEsol's optical part and Born charges on that structure. For fields of 1 MV/cm, the atoms are relaxed at fixed strain under the field's forces on their zero-field Born charges, with the symmetry that the field leaves. Gaps are on a finer mesh through Γ. A hybrid's is for the r²SCAN+rVV10 structure, as PBEsol's gap there plus the hybrid's change from it on a coarse mesh. The dielectric-dependent hybrid is PBE0 with its share of exact exchange set to 1 over PBEsol's mean optical permittivity there.", "definitions": "Permittivities are relative and at fixed strain, for one domain with classical ions at 0 K, and have no part from moving walls, hopping defects or carriers. a, b and c are the conventional axes of the ideal rutile structure, as this cell deforms them. Where it shears them, values along a, b and c are along the three perpendicular directions that lie nearest to them. A mean is a third of the trace. A numerical range is for every force constant being 0.1 eV/Å² stiffer or softer, and a permittivity is given as over a value where a direction that carries a dipole is too flat to resolve. The permittivity between two fields is the change in electric displacement over the change in field, each applied to the relaxed cell. An axis's soft mode is the lowest transverse vibration that gives at least a tenth of the ions' permittivity along it, or else the one that gives most. Where several give about a tenth, a slight change in the forces can change which that is. A negative frequency is an imaginary one. A polar distortion is one that allows a polarisation which the ions on their ideal sites wouldn't, and may be only a dopant's off-centring. Shifts are from the nearest ideal sites, less the anions' mean shift. Their polarisation has no part from the electrons, and includes that of the atoms that move around a dopant or vacancy, which isn't ferroelectricity. Space groups hold within 0.012 Å, and coordinations are Hoppe's effective ones. A cell's framework is the bonds of the cations on Ti's sites, up to 1.3 times each one's mean length. The cell counts as its phase while it keeps most of the ideal framework's bonds, gains few others, and keeps roughly its shape, so it may be tilted, distorted, or rebuilt around a dopant.", "known_errors": ["Against measurements, where the first method is judged by marks that were set beforehand. In these checks alone, a cell with any polar distortion counts as having a 1/ε of 0, since none of the measured crystals is ferroelectric.", "1/ε of rutile, anatase, SnO₂ and GeO₂ at room temperature, in r²SCAN+rVV10, PBEsol and the LDA: 7 values are off by a mean 27%, 31% and 21%, or with signs −23%, −31% and −19% (mark 20%). That misses.", "1/ε of rutile, titanates and BaZrO₃ under 50 K, in r²SCAN+rVV10, PBEsol and the LDA: 6 values are off by a mean 32%, 49% and 31%, or with signs −27%, −49% and −2.7% (mark 20%). That misses.", "1/ε between undoped oxides or their axes, in r²SCAN+rVV10, PBEsol and the LDA: 20 changes are off by 23%, 24% and 26% of their mean size (mark 50%); the sign is right in 20, 20 and 20 of 20 (mark 80%). That passes. Scored again afterwards, with each polar cell's own permittivity: 20 changes are off by 24%, 26% and 26% of their mean size; the sign is right in 20, 19 and 20 of 20.", "1/ε with doping or alloying, in rutile, perovskites and MgO, where Al in rutile has only a sign, in r²SCAN+rVV10, PBEsol and the LDA: 7 changes are off by 132%, 122% and 136% of their mean size (mark 50%); the sign is right in 8, 5 and 7 of 10 (mark 80%). That misses. Scored again afterwards, with each polar cell's own permittivity: 7 changes are off by 62%, 72% and 63% of their mean size; the sign is right in 8, 6 and 7 of 10.", "SrTiO₃'s permittivity between ±1 MV/cm at room temperature, from a fit that is probably extrapolated, and which of two directions in rutile a field lowers more, in r²SCAN+rVV10, PBEsol and the LDA: 1 value is off by 39%, 54% and 17%, or with signs 39%, 54% and 17% (mark 30%); the sign is right in 1, 1 and 1 of 1 (mark 100%). That misses.", "Undoped oxides' soft modes at room temperature, in r²SCAN+rVV10, PBEsol and the LDA: 11 values are off by a mean 17%, 27% and 15%, or with signs −14%, −27% and −9% (mark 15%). That misses.", "Undoped oxides' lattice constants at room temperature, in r²SCAN+rVV10, PBEsol and the LDA: 12 values are off by a mean 0.2%, 0.3% and 1.2%, or with signs −0.2%, −0.3% and −1.2% (mark 0.5%). That passes.", "Undoped oxides' optical permittivity, which for the first method is PBEsol's on its structure, in r²SCAN+rVV10, PBEsol and the LDA: 7 values are off by a mean 15%, 16% and 15%, or with signs 15%, 16% and 15% (mark 10%). That misses.", "Undoped oxides' gaps, mostly optical ones, in HSE06, the dielectric-dependent hybrid, r²SCAN+rVV10, PBEsol and the LDA: 18 values are off by a mean 8%, 6%, 29%, 42% and 40%, or with signs −2.6%, 3.0%, −29%, −42% and −40% (mark 10%); 11 changes are off by 38%, 20%, 38%, 48% and 43% of their mean size (mark 50%); the sign is right in 10, 11, 10, 9 and 10 of 11 (mark 80%). That passes.", "Undoped rutile TiO₂ is much too soft here. Its permittivity in r²SCAN+rVV10 is about 270 along a and 440 along c, against a measured 90 and 167 at room temperature, and 115 and 251 at 4 K (Samara and Peercy). So it probably turns polar too readily with strain or dopants. In PBEsol even the stress-free crystal distorts, by its vibration at (½, ½, ¼), which the real one doesn't.", "A ferroelectric cell's permittivity is that of one frozen domain. So a dopant or strain that makes it more polar can lower it here, and yet raise it at room temperature, by bringing the Curie point nearer. No such permittivity has a check against measurements.", "A finer k-mesh moved a soft mode's force constant by up to 0.1 eV/Å² in rutile, anatase and SrTiO₃, which is about 3% of a permittivity of 100, and 30% of one of 1,000. Equivalent axes can differ by as much. Four cases were repeated whole on finer meshes, which moved their gaps by under 1%.", "In the first 63 repeats in Quantum ESPRESSO, with other potentials, PBEsol's 1/ε differed by a median 3%. Soft crystals differed more: KTaO₃'s permittivity was about 330 here and 2,500 there, and BaO's 109 and 75.", "A doped cell is one arrangement, and not an average over them. So the arrangement, and the cell's shape, can decide the sign of a change, and of a trend with the share.", "The learned potential slightly favours polar forms. Of the first 135 cells that were searched again from another seed, two ended lower, by 1 and 4 meV per formula unit. "], "doubts": ["Some of these results are doubtful; see the notes after them."], "mean_static_permittivity": {"r²SCAN+rVV10": 168, "LDA": 148}, "principal_static_permittivities": {"r²SCAN+rVV10": [48.1, 212, 245], "LDA": [57.7, 167, 221]}, "its_share_of_the_ions'_permittivity": {"r²SCAN+rVV10": [0.35, 0.41, 0.32], "LDA": [0.16, 0.19, 0.36]}, "gap_eV": {"r²SCAN+rVV10": 2.33, "LDA": 1.91, "HSE06": 3.52, "dielectric-dependent hybrid": 3.26}, "dielectric-dependent_hybrid's_share_of_exact_exchange": 0.142, "space_group": {"r²SCAN+rVV10": "Cm, with a polar distortion", "PBEsol": "Cm, with a polar distortion", "LDA": "Cm, with a polar distortion"}, "a_b_c_A": {"r²SCAN+rVV10": [4.633, 4.625, 3.021], "LDA": [4.587, 4.583, 2.988]}, "angles_deg": {"r²SCAN+rVV10": [90.0, 90.0, 88.5], "LDA": [90.0, 90.0, 88.9]}, "volume_per_formula_unit_A3": {"r²SCAN+rVV10": 32.35, "LDA": 31.4}, "polarisation_of_the_ions'_shifts_by_formal_charges_uC_per_cm2": {"r²SCAN+rVV10": 10.9, "LDA": 9.8}, "what_explains_them_in_r²SCAN+rVV10": {"by_element": {"Ti": {"mean_bond_A": 1.947, "shortest_bond_A": 1.781, "coordination": 5.6, "largest_shift_A": 0.26}, "La": {"mean_bond_A": 2.304, "shortest_bond_A": 2.242, "coordination": 6.1, "largest_shift_A": 0.38}, "O": {"largest_shift_A": 0.5}, "F": {"largest_shift_A": 0.23}}, "framework's_bonds": {"ideal": 96, "lost": 0, "new": 2}, "valence_edge": {"over_the_mean_potential_at_the_oxygen_cores_eV": 122.71, "elements'_shares": {"O": 0.98}}, "conduction_edge": {"over_the_mean_potential_at_the_oxygen_cores_eV": 125.04, "elements'_shares": {"Ti": 0.96}}}, "changes": {"from": "rutile TiO₂, stress-free", "1000 over the mean static permittivity": {"r²SCAN+rVV10": 2.8, "LDA": 2.6, "methods_agree_on_the_sign": "yes"}, "the gap, in eV": {"r²SCAN+rVV10": 0.12, "LDA": 0.07, "HSE06": 0.12, "dielectric-dependent hybrid": 0.26, "methods_agree_on_the_sign": "yes"}}, "r²SCAN+rVV10_structure": {"cell_A": [[4.691, 4.684, 6.041], [4.691, 4.684, -6.041], [-4.573, 4.566, -6.041]], "fractional_positions": {"Ti": "0.1250 0.3595 0.0074; 0.9879 0.0054 0.9825; 0.3669 0.1176 0.0074; 0.1065 0.8765 0.4902; 0.9896 0.4863 0.5033; 0.3667 0.6163 0.4902; 0.2406 0.2378 0.5032; 0.6104 0.3742 0.4854; 0.4923 0.9817 0.5105; 0.8596 0.1249 0.4854; 0.2568 0.7681 0.0033; 0.6364 0.9009 0.0062; 0.9071 0.6302 0.0062; 0.7714 0.2536 0.0033; 0.7411 0.7373 0.5032", "La": "0.4696 0.5251 0.9445", "O": "0.0935 0.1081 0.4900; 0.2218 0.2722 0.7002; 0.4776 0.0253 0.7035; 0.0340 0.4779 0.3101; 0.1058 0.5923 0.0067; 0.2781 0.2105 0.3130; 0.1481 0.1465 0.0016; 0.3377 0.3225 0.0152; 0.5990 0.0992 0.0067; 0.0197 0.9820 0.7990; 0.2315 0.7774 0.7810; 0.1769 0.6414 0.5355; 0.3616 0.8313 0.5303; 0.5584 0.4506 0.7810; 0.2183 0.7826 0.1971; 0.3997 0.4040 0.4910; 0.5981 0.6034 0.4900; 0.7809 0.2207 0.7990; 0.4587 0.5468 0.1975; 0.6471 0.1622 0.4849; 0.8417 0.3547 0.4870; 0.7443 0.2612 0.1975; 0.9796 0.0212 0.1971; 0.7287 0.7742 0.7035; 0.9724 0.5216 0.7002; 0.5235 0.9651 0.3130; 0.4138 0.9010 0.0090; 0.7880 0.7239 0.3101; 0.8510 0.8504 0.0006; 0.9100 0.4048 0.0090; 0.8950 0.9088 0.4910", "F": "0.6776 0.6608 0.0168"}}, "notes_on_the_results": {"doubts": ["The rutile cell is partly rebuilt, since its framework has 2 bonds that the ideal phase lacks.", "In PBEsol a vibration that carries a dipole is so soft that the static permittivity along a (the most polarisable axis in PBEsol) is uncertain by more than 20%.", "In r²SCAN+rVV10, PBEsol and the LDA the cell is polar, so its permittivity may be a frozen ferroelectric's, and far from that at room temperature."]}, "run_times": ["a search with the learned potential PET-MAD, 3 runs (48 atoms): 210 to 344 s each on 16 vCPUs (AMD EPYC, Intel Xeon).", "a search with the learned potential PET-MAD, 3 runs (48 atoms): 245 to 428 s each on 32 vCPUs (AMD EPYC, Intel Xeon).", "PBEsol relaxation in VASP, 17 runs (48 atoms): 137 to 1,202 s each on 32 vCPUs (AMD EPYC, Intel Xeon).", "PBEsol forces on displaced atoms in VASP, 20 runs (48 atoms): 1,304 to 3,597 s each on 32 vCPUs (AMD EPYC, Intel Xeon).", "a relaxation in VASP, with no result as it passed its time limit: 7,204 s on 32 vCPUs (Intel Xeon).", "r²SCAN+rVV10 relaxation in VASP, 5 runs (48 atoms): 489 to 1,863 s each on 32 vCPUs (AMD EPYC).", "PBEsol permittivity and Born charges by perturbation theory in VASP, 3 runs (48 atoms): 2,014 to 5,371 s each on 32 vCPUs (AMD EPYC, Intel Xeon).", "r²SCAN+rVV10 forces on displaced atoms in VASP, 11 runs (48 atoms): 966 to 2,591 s each on 32 vCPUs (AMD EPYC).", "r²SCAN+rVV10 relaxation under constant forces in VASP, 4 runs (48 atoms): 1,788 to 2,949 s each on 32 vCPUs (AMD EPYC, Intel Xeon).", "r²SCAN+rVV10 levels on a fine mesh in VASP (48 atoms): 1,879 s on 32 vCPUs (AMD EPYC).", "PBEsol relaxation under constant forces in VASP, 3 runs (48 atoms): 522 to 1,305 s each on 32 vCPUs (AMD EPYC).", "PBEsol levels on a fine mesh in VASP, 4 runs (48 atoms): 522 to 1,070 s each on 32 vCPUs (AMD EPYC, Intel Xeon).", "LDA relaxation in VASP, 3 runs (48 atoms): 282 to 827 s each on 32 vCPUs (AMD EPYC, Intel Xeon).", "LDA forces on displaced atoms in VASP, 6 runs (48 atoms): 218 to 2,544 s each on 32 vCPUs (AMD EPYC, Intel Xeon).", "LDA permittivity and Born charges by perturbation theory in VASP (48 atoms): 4,272 s on 32 vCPUs (Intel Xeon).", "LDA relaxation under constant forces in VASP, 2 runs (48 atoms): 1,112 to 1,131 s each on 32 vCPUs (AMD EPYC).", "LDA levels on a fine mesh in VASP (48 atoms): 910 s on 32 vCPUs (AMD EPYC).", "HSE06 single point in VASP, 3 runs (48 atoms): 1,313 to 2,568 s each on 32 vCPUs (AMD EPYC).", "dielectric-dependent hybrid single point in VASP (48 atoms): 1,843 s on 32 vCPUs (AMD EPYC)."]}